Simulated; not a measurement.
{"step": "SiH2I2* → SiHI2* + H*", "covered_by": "CH3*, 6 in the cell, or 3.8 a nm²", "face": "PtSi(011)", "about": "Part of a network of reactions for the thermal atomic layer deposition of PtSi on itself. The slab was cut from the crystal at rev-vdW-DF2's lattice (a = 5.657, b = 3.626, c = 5.967 Å), and is 8.2 Å thick, with its lowest 50% of atoms held and Si outermost. In rev-vdW-DF2 it had the lowest surface energy of 37 endings of 9 low-index faces that aren't polar, each in its smallest cell, at chemical potentials midway between those of the film's equilibria with its two neighbouring solids. In rev-vdW-DF2's tests of this slab with Cl, CO and an adatom, a finer k-mesh than the energies' moved an energy of adsorption by up to 0.02 eV (1.4%), and more held layers by 0.11 eV (9.7%), where the percentages are of those energies' mean size.", "method": "Plane-wave PAW DFT in our DFT code. rev-vdW-DF2 made the structures and vibrations, from starts that learned potentials proposed, and r²SCAN+rVV10, optB88-vdW and RPBE are single points on those structures. optB88-vdW is close kin to rev-vdW-DF2, so their agreement shows little. RPBE has no dispersion, so it binds large fragments too weakly, to the slab and to each other. A star marks what is adsorbed. Energies are electronic, with no zero-point energy unless they say so. PET-MAD ran with D3 dispersion. The slab is Pt48Si48, with its lowest 48 atoms held, in a cell of 1.58 nm² by 25 Å, with a dipole correction. Its k-mesh is 2×2 shifted for structures and 2×2 shifted for energies, which are extrapolated from a Gaussian smearing of 0.2 eV. Each energy had a search for lower electronic states. rev-vdW-DF2's also tested for a magnet, and the other methods have spin only where it found one. In a bond or a structure the slab's atoms are marked (s) and the layer's (l), and z is from the slab's highest atom under the layer alone. Atoms count as bonded within 1.22 times the sum of their covalent radii plus 0.1 Å, and hollows of different stacking aren't told apart. Wavenumbers are with the slab held still, so by the reduced mass the stretch of a bond to one of its atoms is too low, by up to about half where that atom is much the lighter. The layer is held still too, so the stretch of a heavy atom's bond to one of its light atoms can be several times too low. The layer's copies are spectators, and whatever the equation names is added to them. Every structure has that same count, which stay whole on the slab but are arranged anew, and its energy is taken against the layer alone, as its own search arranged it, which needn't be the lowest way. What is added can squeeze the spectators into the rest of a small cell, which can cost more than on a wide face at this coverage. Only a metal atom that is added, bare or in a complex, may bond to spectators, and not if one of its ligands is their like. Any other bond to one counts as another species, and so as another step. Whether such a layer would form, or last at a process's temperature, isn't tested here. Each reactant and product is at its lowest found, in a cell of its own with the whole layer. But SiH2I2* was sought by landing the free molecule, so a lower form may lie behind a barrier. A path may pass through such a form, and the values still count from the given one.", "the_layer_alone_in_rev-vdW-DF2": {"copies_by_their_bonds": {"C to 1 Si": 6}}, "search": "The learned potential PET-MAD began 18 scans and 40 guesses with the bonds half made, tried tops in 64 further arrangements of the spectators, and refined the lowest. DFT tried 3 of its lowest paths, and a lower one may exist. Moves between sites, of the spectators too, are taken to be faster than the step.", "known_errors": ["Against 15 barriers of small molecules on Ru, Rh, Ir and NiAl, derived from measurements (three are those of functionals that match molecular beams, one of them RPBE), the mean absolute error was 0.41 eV (46% of the mean size) in rev-vdW-DF2, 0.50 (55%) in r²SCAN+rVV10, 0.35 (39%) in optB88-vdW and 0.16 (18%) in RPBE. On average rev-vdW-DF2 put the 7 from the gas 0.56 eV (77%) too low, the 5 splittings on the surface 0.29 eV (31%) too low and the 3 recombinations 0.28 eV (22%) too high. In rev-vdW-DF2, 29 differences between them of over 0.2 eV (0.87 on average) were 58% off, and 86% had the right sign. So rev-vdW-DF2 missed our pass mark (0.2 eV and 25%, with differences under 50% off and 85% right in sign). RPBE met it. Trends between faces are barely tested. No measured case had a halogen, a precursor or a large ligand, or was on Mo or a silicide.", "That check is of clean faces. Among spectators only two values were checked, water's binding among O on Ru and CO's barrier to burning among O on Rh (with 0.44 of a layer, against the measured 0.5), and the mean absolute error was 0.18 eV (20% of the mean size) in rev-vdW-DF2, 0.33 (37%) in r²SCAN+rVV10, 0.18 (21%) in optB88-vdW and 0.27 (30%) in RPBE. These are too few for a pass.", "A lower arrangement may exist. A fragment that is no step's reactant has seldom had such a start.", "Of 161 random states and tops on covered faces, a search twice as long from another seed found one lower by over 0.1 eV for 29 (18%), by 1.12 eV at most, and only a higher one for 25. It found one for 1 of the 2 that had none.", "In 14 random cases with no spin in the narrower cells, VASP's r²SCAN+rVV10 gave the saddles' heights over their two ends within 0.008 eV of this program's on average (1.0% of their mean size), and 0.04 eV at worst."], "outcome": "The top is a saddle that was converged on DFT's forces, with a negative curvature along its mode. DFT relaxations from its two sides gave the structures before and after it. Those could stop at 0.05 eV/Å, so either may be a shelf and no true minimum.", "top_above_the_reactants_eV": {"covered": {"rev-vdW-DF2": 0.21, "r²SCAN+rVV10": 0.2, "optB88-vdW": 0.26, "RPBE": 0.02, "range": "0.24 eV, 139% of their mean size (0.06 eV without RPBE)"}, "clean": {"rev-vdW-DF2": 0.34, "r²SCAN+rVV10": 0.34, "optB88-vdW": 0.46, "RPBE": 0.47}}, "top_above_the_free_molecule_eV": {"covered": {"rev-vdW-DF2": -0.37, "r²SCAN+rVV10": -0.41, "optB88-vdW": -0.46, "RPBE": 0.37, "range": "0.83 eV, 206% of their mean size (0.09 eV without RPBE)", "signs": "differ, but only by RPBE's"}, "clean": {"rev-vdW-DF2": -0.24, "r²SCAN+rVV10": -0.3, "optB88-vdW": -0.21, "RPBE": 0.76}}, "top_above_the_products_eV": {"covered": {"rev-vdW-DF2": 1.58, "r²SCAN+rVV10": 1.85, "optB88-vdW": 1.55, "RPBE": 1.34, "range": "0.51 eV, 32% of their mean size (0.30 eV without RPBE)"}, "clean": {"rev-vdW-DF2": 1.71, "r²SCAN+rVV10": 1.97, "optB88-vdW": 1.78, "RPBE": 1.98}}, "reaction_energy_eV": {"covered": {"rev-vdW-DF2": -1.37, "r²SCAN+rVV10": -1.65, "optB88-vdW": -1.29, "RPBE": -1.32, "range": "0.36 eV, 26% of their mean size (0.36 eV without RPBE)", "signs": "agree"}, "clean": {"rev-vdW-DF2": -1.37, "r²SCAN+rVV10": -1.63, "optB88-vdW": -1.33, "RPBE": -1.51}}, "rise_of_the_top_from_the_clean_face_eV": {"rev-vdW-DF2": -0.13, "r²SCAN+rVV10": -0.11, "optB88-vdW": -0.25, "RPBE": -0.39, "range": "0.28 eV, 127% of their mean size (0.14 eV without RPBE)", "signs": "agree"}, "rates": {"about": "By transition-state theory, at kT/h over the highest in free energy of the top and the two sides, with no tunnelling, diffusion or count of equivalent paths. Where two fragments meet, a constant is per site, and is to be multiplied by both coverages. The adsorbate's atoms vibrate harmonically on a rigid slab, with imaginary modes and those under 50 cm⁻¹ raised to that, which understates the entropy of what is loosely bound. They leave out the layer's own vibrations and the entropy of its arrangements.", "°C": [200, 300, 400], "forward": {"rev-vdW-DF2_zero_point_change_to_the_top_eV": -0.05, "rev-vdW-DF2_prefactor_over_the_top_at_300_°C_per_s": "1.1e+12", "log10_rate_constant_per_s": {"rev-vdW-DF2": [10.3, 10.6, 10.8], "r²SCAN+rVV10": [10.3, 10.6, 10.9], "optB88-vdW": [9.7, 10.1, 10.4], "RPBE": [12.2, 12.2, 12.2], "range": [2.5, 2.1, 1.8], "range_without_RPBE": [0.6, 0.5, 0.5]}}, "backward": {"rev-vdW-DF2_zero_point_change_to_the_top_eV": -0.03, "rev-vdW-DF2_prefactor_over_the_top_at_300_°C_per_s": "3.4e+12", "log10_rate_constant_per_s": {"rev-vdW-DF2": [-3.9, -1.0, 1.0], "r²SCAN+rVV10": [-6.9, -3.5, -1.1], "optB88-vdW": [-3.7, -0.8, 1.2], "RPBE": [-1.4, 1.0, 2.8], "range": [5.5, 4.5, 3.9], "range_without_RPBE": [3.2, 2.7, 2.3]}}, "from_the_gas": {"about": "Of an ideal gas that is trapped at every collision, and then either leaves or takes this step, on 15 sites a nm². It assumes a free way to where the path begins, which may be a ready hole in the layer, so the real chance may be orders of magnitude lower.", "collisions_per_site_and_s_at_10_Pa": [4800.0, 4400.0, 4000.0], "log10_chance_per_collision_if_the_way_in_is_free": {"rev-vdW-DF2": [-1.0, -1.6, -1.9], "r²SCAN+rVV10": [-0.6, -1.2, -1.6], "optB88-vdW": [-0.3, -0.8, -1.3], "RPBE": [-8.8, -8.0, -7.4], "range": [8.5, 7.2, 6.1], "range_without_RPBE": [0.7, 0.8, 0.6]}}}, "in_rev-vdW-DF2": {"apart": {"SiH2I2*": "it lies clear of the slab", "H*": "H to 1 Si", "SiHI2*": "Si to 1 Si"}, "along_the_path": {"before": {"eV_against_the_top_on_the_structures_mesh": -0.04, "parting_Si2–H3_Å": 1.5, "bonded": "no bond to the slab"}, "top": {"eV_against_the_top_on_the_structures_mesh": 0.0, "parting_Si2–H3_Å": 1.54, "bonded": "no bond to the slab"}, "after": {"eV_against_the_top_on_the_structures_mesh": -1.45, "parting_Si2–H3_Å": 3.99, "bonded": "Si to 1 Si; H to 1 Si"}}, "at_the_top": {"bonds_to_the_slab_Å": "none, and the nearest contact is 2.06 Å", "own_bonds_Å": {"I1–Si2": 2.52, "Si2–H3": 1.54, "Si2–H4": 1.49, "Si2–I5": 2.47}, "bader_charge_e": -0.17, "bader_charges_e": {"I1": -0.51, "Si2": 2.03, "H3": -0.58, "H4": -0.62, "I5": -0.5}, "work_function_eV": {"the_layer_alone": 4.23, "with_it": 4.75}, "wavenumbers_cm-1": "41i 12 19 24 40 69 159 229 337 525 668 699 768 1577 2135", "to_the_nearest_spectators_Å": ["I5–H(l) 3.10", "I1–H(l) 3.35", "I1–H(l) 3.41"], "structure_Å": "I1 0.00 0.00 4.20; Si2 0.49 1.95 2.67; H3 -0.63 1.64 1.67; H4 1.97 1.79 2.51; I5 -0.05 4.02 3.92; H(l) 1.73 6.00 2.32; H(l) -2.04 -1.83 2.27; H(l) 1.88 -1.79 1.99"}}, "notes": ["SiH2I2* is bound differently on the clean face (I to 1 Si), so the two faces' values are of unlike states.", "In RPBE the reactant lies above the free molecule at this structure, so barriers and rates from that state mean little there."], "doubts": ["The barrier to getting through the layer from the gas has no estimate here, and may be what limits this step."], "run_times": ["a search for a fragment's layers with the learned potential PET-MAD (176 atoms): 6,573 s on 16 vCPUs (AMD EPYC).", "anneals by molecular dynamics, and relaxations with a learned potential, and not DFT (120 atoms): 118 s on one shared H100.", "relaxations with a learned potential, and not DFT (120 atoms): 1 s on one shared H100.", "rev-vdW-DF2 relaxation of a slab in our DFT code, 4 runs (120 atoms): 216 to 423 s each on 16 vCPUs (AMD EPYC).", "rev-vdW-DF2 single point on a slab in our DFT code, with a search for lower electronic states, 3 runs (120 to 125 atoms): 105 to 474 s each on 16 vCPUs (AMD EPYC, Intel Xeon).", "a search for a fragment's poses with the learned potential PET-MAD (101 atoms): 768 s on 16 vCPUs (AMD EPYC).", "a search for a step's saddles with the learned potential PET-MAD, 2 runs (101 to 125 atoms): 1,812 to 2,807 s each on 16 vCPUs (AMD EPYC, Intel Xeon).", "a search for a fragment's poses among spectators with the learned potential PET-MAD (125 atoms): 420 s on 16 vCPUs (AMD EPYC).", "rev-vdW-DF2 search for a saddle and its ends in our DFT code, with the learned potential PET-MAD choosing the steps (125 atoms): 1,020 s on 16 vCPUs (AMD EPYC).", "r²SCAN+rVV10 single point on a slab in our DFT code, with a search for lower electronic states, 2 runs (120 to 125 atoms): 239 to 247 s each on 16 vCPUs (AMD EPYC, Intel Xeon).", "optB88-vdW single point on a slab in our DFT code, with a search for lower electronic states, 2 runs (120 to 125 atoms): 70 to 117 s each on 16 vCPUs (AMD EPYC, Intel Xeon).", "RPBE single point on a slab in our DFT code, with a search for lower electronic states, 2 runs (120 to 125 atoms): 45 to 61 s each on 16 vCPUs (AMD EPYC, Intel Xeon).", "rev-vdW-DF2 force constants of an adsorbate by finite differences in our DFT code (125 atoms): 801 s on 16 vCPUs (AMD EPYC)."]}